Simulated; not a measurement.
{"film": "Cu", "face": "Cu(111)", "precursor": "Cu(P(CH3)3)(acac)", "co_reactants": ["AlH3(N(CH3)3)"], "abbreviations": {"Hacac": "acetylacetone (enol), C5H8O2", "acac": "acetylacetonate, C5H7O2"}, "about": "A calculated cycle of thermal atomic layer deposition (ALD), in growth on one face of the film itself, so it says nothing of nucleation on another material. Its values are calculated, and use a measurement only where they say so. The precursor and the process may never have been tried, and volatility wasn't calculated. * marks an adsorbed species, (g) a gas and (s) a solid. Formulas show which atoms are joined, and no multiple bonds.", "caveat": "In rev-vdW-DF2's tests of this slab with Cl, CO and an adatom, a finer k-mesh than the energies' moved an energy of adsorption by up to 0.02 eV (1.4%), a wider cell (where the site was the same) by 0.03 eV (2.2%), and more held layers by 0.04 eV (3.0%), where the percentages are of those energies' mean size.", "series": ["Thermal ALD on Cu(111) with AlH3(N(CH3)3), in which the metal's precursor changes", "Thermal ALD on Cu(111) from Cu(P(CH3)3)(acac), in which the co-reactant changes", "Thermal ALD from Cu(P(CH3)3)(acac) and AlH3(N(CH3)3), in which the film or its face changes"], "conditions": "Cu(P(CH3)3)(acac) at 10 Pa for 2 s, then AlH3(N(CH3)3) at 100 Pa for 10 s, each followed by 5 s in vacuum.", "method": {"slab": "The slab was cut from the crystal at rev-vdW-DF2's lattice (a = 3.608 Å), and is 6.2 Å thick, with its lowest 50% of atoms held.", "dft": "Plane-wave PAW DFT in our DFT code. Each adsorbed fragment and each step was calculated alone on a slab about 11 to 14 Å wide. Learned potentials proposed poses and paths, and rev-vdW-DF2 gave the structures and the adsorbates' harmonic vibrations. r²SCAN+rVV10, optB88-vdW and RPBE are single points on those. optB88-vdW is close kin to rev-vdW-DF2, so their agreement shows little. RPBE has no dispersion, and can leave a molecule unbound on those structures, which acts as a false barrier to its landing, so its kinetics means little for bulky precursors.", "network": "The steps were listed by rule: the loss of each ligand, the scissions of small fragments, chosen transfers of H and of ligands, and the ways to volatile products. A step outside that list may be faster. A metal complex or silane that any of our cycles doses is taken only in the pose in which it lands, even where a step makes it on the face. Some have a form that is lower by 0.2 to about 2 eV, so such a step can be far too slow. A larger ligand breaks down only by the one or two routes that a rough search with the learned potential PET-MAD found easiest, and takes H in one order. That choice matters: for one Ru precursor, adding other cycles' carbon fragments cut the growth 7 to 600 times, and the precursor's own deposition thousands of times. The co-reactant by itself runs on all this cycle's steps, which depend on the precursor's ligands, so its own deposit, and whether growth counts as self-limited, can differ greatly between cycles on one face.", "rates": "Harmonic transition-state theory, on the adsorbates' own modes less a saddle's lowest, with those under 50 cm⁻¹ raised to that, and ideal gases with their full entropy. There's no tunnelling, and equivalent paths count once. Diffusion and a molecule's landing in its adsorbed state are assumed to have no barrier. An atom joins or leaves a solid, with no barrier, as a bare adatom. On a flat face a lone one usually lies well above the solid, so the last ligand may leave more easily at a real step or island. A metal atom can also do so with one of the face's O, as at a kink, and in a further run with one halogen. Either can give etching, which may or may not be real. Where DFT's layers of a compound film's own elements, or of Al or Zn, gather into islands, atoms also pass straight between those and the solids, which can speed etching as well as growth, though a step's values are a lone adatom's. Other atoms first have to leave theirs.", "simulation": "Our own mean-field rate equations, with 15 sites a nm² and nothing fitted to measurements, ran from the clean face for up to 100 cycles. Residues can go on building up for thousands, so even a growth that isn't marked as still changing may later fall, or stop. By-products never return, one with a metal, Si or B but no C or H leaves no faster than its vapour pressure in that functional allows (where it isn't also a reactant, and the calculated solids and 100 Pa of O2 can make it up; RPBE's is often many powers of ten above the others', and can give false etching), and the face keeps its structure. In a cycle, residues stay on top and block the face, and a solid that their chemical potentials favour is only noted. The precursor was also run by itself, on the steps that all its cycles on this face share, and once more with its metal's carbides, nitrides, oxides and phosphides free to grow and one atomic layer of the film within reach. Any carbon of its own can also become graphite, with no barrier, in a third such run, and in no other. In those three its own O, and its N except on a nitride, are crowded as its other fragments are. No other solid has a surface of its own, so the model can miss the growth of an oxide that ends a real window. The cycles ended sooner only where they repeated exactly, or were very slow to integrate. Any others are marked as still changing if their deposit varied by over 5% plus 0.005 atoms a nm² in the last 30, unless they swing. A swing's mean can depend on the time steps. Bare foreign adatoms that are under 1e-20 a site name no solid, unless the face also holds islands of them, or bare carbon chains.", "crowding": "A fragment's binding weakens as in DFT's layers of it, or of one with the same two or more atoms other than H, and steeply beyond the densest, which a small cell can make too sharp for a large ligand. Any other, and NH3, is raised by the layer's spreading pressure times its van der Waals footprint, and if it's volatile by at most its binding. Any attraction in DFT's layers is left out, unless single atoms gather into islands. A gas with a calculated vapour pressure counts as volatile above 1e-4 Pa, a sharp switch that can itself start or stop the growth. Only this cycle's own layers lend their curves, so another cycle on this face may crowd the same fragment differently. A molecule that may lie on top of the layer takes almost no room, so one that evaporates slowly can pile up past a layer. A metal complex's saddle is raised as its reactants are, and any other by the mean of its two sides. There are no hydrogen bonds between unlike species, so NH3 and H2O are hindered too much. In 5678 of our rev-vdW-DF2 calculations of a fragment or a saddle in a layer of another, made after this rule was chosen, the mean rise was 0.52 eV, and 0.80 eV by this rule, whose mean error was 0.50 eV (77% of the rises' mean size). 40% of those layers were of O, CO, Cl or F, and 75% on pure metals. A full layer can jam, since a step's products need their whole size in it, which can give a false lack of growth. Growth can be very sensitive to those sizes: making one residue 7% smaller cut one cycle's a hundredfold, and giving fragments that differ only in H their own sizes, in place of one, moved some onsets by over 200 K, in several functionals alike. The model also assumes that H crowds only H, that bare metal atoms crowd only each other, that a co-reactant's own O, N, halogen, Si, B, Al or Zn species crowd only each other (but for O beside a halide or oxide precursor), and that all the rest crowd each other. In DFT's layers those groups do crowd each other. The assumption stands in for a real layer's defects and for reactions on top of it, so the groups' amounts can add up to more than a real face holds. One further run has a single group. Where a layer was calculated in two cells, and its lone fragment binds more strongly in the wider one than in the narrower, that gain is left out, as is any smaller repulsion. Once off its Al, the alane's amine is crowded with the precursor's residues, on its own layer's curve, but is raised by at most its binding."}, "checks_against_measurements": ["This model missed our pass mark against published processes (70% of each outcome right, and temperatures within 50 K, better than guessing their median and 75% in order). So did an earlier version, whose cases guided its changes. It ran at its own doses, on flat faces, and is fitted to no case, but wasn't built blind to any. Growth counted, self-limited or not, at any temperature that the paper tried, unless one foreign solid stayed favoured. The figures are rev-vdW-DF2's. Its new cases are too few for a pass. Of 6 processes that grew the metal, it grew it in 3, but all of those are just old cases with one more dose. In 6 that grew an oxide or a nitride, it grew no metal, but nothing else either. For 7 precursors, its temperatures of decomposition were a mean 219 K from the published ones (42% of the absolute temperature; +162 K with its sign), or 120 K (23%; +40 K) if their carbon can become graphite, against 85 K for guessing their median. Many of the published ones are only upper bounds, and one is disputed. On the old cases, which are no test of the changes, it grew the metal in 19 of the 24 that did (RPBE in 4, and rev-vdW-DF2 in 2 if every adsorbate crowds every other), and wrongly in 3 of the 11 that didn't. It was off by 78 K (16%; +58 K) in 18 lowest reported temperatures of growth, against 47 K for guessing, and by 267 K (50%; +255 K) in 8 of decomposition, or 126 K (24%; +37 K) with graphite, against 86 K. Temperatures outside 50 to 650 °C count as those ends, and without graphite 9 of the 15 precursors didn't decompose below 650 °C. Most of the processes that grew the metal burn the ligands of Ru, Rh or Ir, and none confirms the model's growth from a chloride, or of a silicide or an aluminide.", "The model also missed our pass mark on published processes for Co, Cu, Ni, Pt, W and four nitrides, with no silicide or aluminide among them. They were listed beforehand, but the model was then changed after runs on closely related cycles, and a few weren't calculated. In rev-vdW-DF2 it grew the metal in 13 of 15 that did (7 if every adsorbate crowds every other, and 4 in RPBE), though two of those were only a Cu precursor's own decomposition. The count stayed at 13 until more of nitrogen's steps were added, which made it 14, but that came after these results had been seen, so the gain is no test. It grew the metal in just 2 of 12 more that had been set aside as poorer tests. It grew a conducting nitride in 2 of 10 that did, and only from 450 °C. Of 28 that gave an oxide, another nitride or nothing, it wrongly grew the conductor in 11 (4 with that crowding), and nothing in 14. With O₂ or O₃ as the only co-reactant, all 12 processes of Co, Cu, Ni and W really gave oxides, but it gave the metal in 7. It was off by a mean 122 K (23% of the absolute temperature; +89 K with its sign) in 11 lowest reported temperatures of growth, most of all on the nitrides, against 79 K for guessing their median. In 11 temperatures of decomposition, many only bounds and none on Cu or Ni, it was off by 264 K (51%; +264 K), or 135 K (26%; +84 K) with graphite, against 66 K. Those figures count as 650 °C the 2 that didn't grow below that, and the 7 that didn't decompose (1 with graphite).", "Against the tabulated enthalpies of 26 whole reactions of 12 precursors (halides, carbonyls and RuO₄), for each molecule of precursor, the mean absolute error was 1.57 eV (47% of the mean size) in rev-vdW-DF2, 1.59 (47%) in r²SCAN+rVV10, 1.94 (57%) in optB88-vdW and 1.76 (52%) in RPBE. Every one was too far uphill in every method, so the methods' spread doesn't show this error. VASP repeated three of them in all but RPBE, and was a further 0.05 to 0.36 eV uphill (2% to 13% of the error). In rev-vdW-DF2, 93 differences between them of over 0.3 eV (5.1 on average) were 15% off, and 95% had the right sign. So rev-vdW-DF2 missed our pass mark (0.5 eV and 15%). For 3 that burn two precursors' ligands, the mean absolute error was 5.53 eV (8.9% of the mean size) in rev-vdW-DF2, 4.46 (7.1%) in r²SCAN+rVV10, 5.67 (9.1%) in optB88-vdW and 4.88 (7.8%) in RPBE. So rev-vdW-DF2 missed our pass mark (the same).", "Against 15 barriers of small molecules on Ru, Rh, Ir and NiAl, derived from measurements (three are those of functionals that match molecular beams, one of them RPBE), the mean absolute error was 0.41 eV (46% of the mean size) in rev-vdW-DF2, 0.50 (55%) in r²SCAN+rVV10, 0.35 (39%) in optB88-vdW and 0.16 (18%) in RPBE. On average rev-vdW-DF2 put the 7 from the gas 0.56 eV (77%) too low, the 5 splittings on the surface 0.29 eV (31%) too low and the 3 recombinations 0.28 eV (22%) too high. In rev-vdW-DF2, 29 differences between them of over 0.2 eV (0.87 on average) were 58% off, and 86% had the right sign. So rev-vdW-DF2 missed our pass mark (0.2 eV and 25%, with differences under 50% off and 85% right in sign). RPBE met it. Trends between faces are barely tested. No measured case had a halogen, a precursor or a large ligand, or was on Mo or a silicide.", "Against 9 binding energies of H, O and small molecules on Ru, Rh and Ir, derived from measurements, the mean absolute error was 0.33 eV (29% of the mean size) in rev-vdW-DF2, 0.49 (43%) in r²SCAN+rVV10, 0.33 (29%) in optB88-vdW and 0.29 (25%) in RPBE. In rev-vdW-DF2, all of them were too strong. RPBE's error is mostly that of NH₃ and two alkanes, which it binds too weakly or not at all. In rev-vdW-DF2, 7 differences between them of over 0.2 eV (0.61 on average) were 25% off, and 100% had the right sign. So rev-vdW-DF2 missed our pass mark (0.2 eV and 25%, with differences under 50% off and 85% right in sign). Trends between faces are barely tested. No measured case had a halogen, a precursor or a large ligand, or was on Mo or a compound."], "this_network": {"fragments": 105, "steps": {"with a saddle": 151, "with an estimated top": 3}, "layers": 21}, "how_steps_are_given": "Each functional's list is the reaction energy and the barrier (electronic, in eV), and log10 of the rate constant per second at 200, 300 and 400 °C. All are for the bare face, and count from reactants that lie apart, so crowding changes them. A rate is the constant times each reactant's coverage, and a landing's is for one site at its dose's pressure. The bonds and the prefactor are rev-vdW-DF2's, and the prefactor goes with the electronic barrier at 300 °C. The lists of fastest steps rank only scissions, chosen transfers and desorption, and not additions or most other reverse steps, which may be faster.", "cycle": {"simulation": "rev-vdW-DF2's at 50 °C", "outcome": "unlimited growth, off the film's composition, with solid CuAl favoured; the co-reactant by itself, from the clean face, goes on depositing its own metal", "its last cycle's balance for each Cu atom, to two figures, without traces but with side reactions, which an endless supply of gas can make huge": "2 Cu(P(CH3)3)(acac)(g) + 9.2 AlH3(N(CH3)3)(g) → 9.2 Al(s) + Cu(s) + Cu(acac)2(g) + 9.2 N(CH3)3(g) + 2 P(CH3)3(g) + 14 H2(g)", "route": "One closed route along that cycle's net flows, for one unit of Cu. Others run beside it, so its net reaction needn't be the balance. On balance this route takes up no AlH3(N(CH3)3).", "net": {"reaction": "2 Cu(P(CH3)3)(acac)(g) → Cu(s) + Cu(acac)2(g) + 2 P(CH3)3(g)", "electronic energy, and free energy at 200, 300 and 400 °C with each gas at 1 bar, in eV": {"rev-vdW-DF2": [0.54, -0.07, -0.18, -0.28], "r²SCAN+rVV10": [0.28, -0.33, -0.44, -0.55], "optB88-vdW": [0.55, -0.06, -0.17, -0.28], "RPBE": [0.63, 0.02, -0.09, -0.19]}, "agreement": "The functionals agree on the sign at 300 °C, where they differ by up to 0.35 eV, or 159% of its mean size.", "by_other_methods": {"about": "Enthalpy at 298 K, partly from measurement. The gases and the solid's free atoms are in each method, in Gaussians, with rev-vdW-DF2's vibrations. The atoms condense by their elements' measured enthalpies of sublimation (CRC Handbook, 2000), and a compound forms from its elements in rev-vdW-DF2. It has no spin–orbit coupling, whose lowering of a heavy atom would put deposition further downhill. No rate or simulation uses it. Against the tabulated enthalpies of 12 reductions of gaseous halides and oxides by H₂, the mean absolute error was 0.46 eV (20% of the mean size) in ωB97M-V, 0.55 (23%) in ωB97M(2) and 0.35 (15%) in CCSD(T). So ωB97M-V missed our pass mark (0.5 eV and 15%). On the 26 reactions by which the slabs' methods were checked, the mean absolute error was 0.72 eV (21% of the mean size) in ωB97M-V, 0.85 (25%) in ωB97M(2) and 0.32 (9.4%) in CCSD(T). On the 3 that burn ligands, the mean absolute error was 1.68 eV (2.7% of the mean size) in ωB97M-V, 1.68 (2.7%) in ωB97M(2) and 0.32 (2.1%) in CCSD(T) (on the 1 that gave a value). No scored case had Rh or Ir.", "enthalpy_at_25_°C_eV": {"ωB97M-V": 0.35, "ωB97M(2)": 1.18}}}, "doses": [{"dose": "Cu(P(CH3)3)(acac)", "sum": "2 Cu(P(CH3)3)(acac)(g) → Cu(s) + Cu(acac)2(g) + 2 P(CH3)3(g)", "steps": [{"step": "Cu(P(CH3)3)(acac)(g) → Cu(P(CH3)3)(acac)*", "times": "2", "rev-vdW-DF2": [-1.8, 0.0, 3.7, 3.7, 3.6], "r²SCAN+rVV10": [-2.34, 0.0, 3.7, 3.7, 3.6], "optB88-vdW": [-2.01, 0.0, 3.7, 3.7, 3.6], "RPBE": [0.26, 0.26, -4.7, -4.1, -3.6]}, {"step": "Cu(P(CH3)3)(acac)* → Cu(acac)* + P(CH3)3*", "times": "2", "rev-vdW-DF2": [-0.07, 0.37, 8.0, 8.7, 9.2], "r²SCAN+rVV10": [-0.1, 0.32, 8.6, 9.2, 9.6], "optB88-vdW": [0.0, 0.39, 7.8, 8.6, 9.1], "RPBE": [-0.36, 0.61, 5.4, 6.6, 7.4], "bonds_at_the_saddle": "Cu–P 2.53 Å", "log10_prefactor": 12.0}, {"step": "Cu(acac)* → Cu* + acac*", "rev-vdW-DF2": [0.57, 0.67, 5.7, 7.0, 7.8], "r²SCAN+rVV10": [0.52, 0.65, 5.9, 7.1, 7.9], "optB88-vdW": [0.53, 0.62, 6.3, 7.4, 8.2], "RPBE": [0.96, 1.08, 1.3, 3.3, 4.7], "bonds_at_the_saddle": "Cu–O 2.54 Å", "log10_prefactor": 12.8}, {"step": "Cu(acac)* + acac* → Cu(acac)2*", "rev-vdW-DF2": [0.04, 0.14, 10.9, 11.1, 11.3], "r²SCAN+rVV10": [0.05, 0.14, 10.8, 11.1, 11.3], "optB88-vdW": [-0.02, 0.09, 11.4, 11.6, 11.7], "RPBE": [0.54, 0.54, 7.2, 8.2, 9.0], "bonds_at_the_saddle": "Cu–O 2.41 Å", "log10_prefactor": 12.4}, {"step": "Cu(acac)2* → Cu(acac)2(g)", "rev-vdW-DF2": [1.55, 1.55, 1.6, 4.4, 6.4], "r²SCAN+rVV10": [2.0, 2.0, -3.2, 0.4, 2.9], "optB88-vdW": [1.8, 1.8, -1.0, 2.2, 4.5], "RPBE": [-0.94, 0.0, 13.0, 13.1, 13.1], "log10_prefactor": 18.0}, {"step": "P(CH3)3* → P(CH3)3(g)", "times": "2", "rev-vdW-DF2": [1.46, 1.46, 1.7, 4.2, 6.0], "r²SCAN+rVV10": [1.77, 1.77, -1.5, 1.5, 3.7], "optB88-vdW": [1.51, 1.51, 1.2, 3.8, 5.6], "RPBE": [0.48, 0.48, 12.2, 12.8, 13.1], "log10_prefactor": 17.1}, {"step": "Cu* → Cu(s)", "reaction_energy_eV": {"rev-vdW-DF2": -0.81, "r²SCAN+rVV10": -0.97, "optB88-vdW": -0.76, "RPBE": -0.7}}]}]}, "competing_reactions": {"fastest_steps_of_each_reactant_and_ligand": {"Cu(P(CH3)3)(acac)*": [{"step": "Cu(P(CH3)3)(acac)* → Cu(P(CH3)3)* + acac*", "rev-vdW-DF2": [0.33, 0.37, 9.1, 9.7, 10.2], "r²SCAN+rVV10": [0.28, 0.33, 9.5, 10.1, 10.5], "optB88-vdW": [0.36, 0.37, 9.0, 9.7, 10.2], "RPBE": [0.06, 0.37, 9.0, 9.7, 10.2], "bonds_at_the_saddle": "Cu–O 2.34 Å", "log10_prefactor": 13.0}, {"step": "Cu(P(CH3)3)(acac)* → Cu(acac)* + P(CH3)3*", "values": "as above"}, {"step": "Cu(P(CH3)3)(acac)* + H* → Cu(P(CH3)3)* + Hacac*", "note": "Its top isn't a converged saddle, but is held where a learned potential's was.", "rev-vdW-DF2": [0.24, 0.9, 4.6, 6.2, 7.4], "r²SCAN+rVV10": [0.56, 1.08, 2.7, 4.6, 6.0], "optB88-vdW": [0.27, 0.95, 4.1, 5.8, 7.0], "RPBE": [-0.36, 0.87, 4.9, 6.5, 7.6], "log10_prefactor": 14.2}, {"step": "Cu(P(CH3)3)(acac)* → Cu(P(CH3)3)(acac)(g)", "rev-vdW-DF2": [1.8, 1.8, -0.5, 2.7, 4.9], "r²SCAN+rVV10": [2.34, 2.34, -6.2, -2.0, 1.0], "optB88-vdW": [2.01, 2.01, -2.7, 0.9, 3.4], "RPBE": [-0.26, 0.0, 13.0, 13.1, 13.1], "log10_prefactor": 18.6}], "AlH3(N(CH3)3)*": [{"step": "AlH3(N(CH3)3)* → AlH2(N(CH3)3)* + H*", "rev-vdW-DF2": [-0.12, 0.08, 12.6, 12.7, 12.8], "r²SCAN+rVV10": [-0.16, 0.06, 12.9, 12.9, 12.9], "optB88-vdW": [-0.09, 0.11, 12.3, 12.5, 12.6], "RPBE": [-0.13, 0.12, 12.2, 12.4, 12.5], "bonds_at_the_saddle": "Al–H 2.02 Å", "log10_prefactor": 13.4}, {"step": "AlH3(N(CH3)3)* → AlH3* + N(CH3)3*", "rev-vdW-DF2": [0.35, 0.74, 6.1, 7.4, 8.3], "r²SCAN+rVV10": [0.26, 0.79, 5.6, 7.0, 8.0], "optB88-vdW": [0.35, 0.73, 6.3, 7.5, 8.4], "RPBE": [0.61, 0.62, 7.0, 8.1, 9.0], "bonds_at_the_saddle": "Al–N 3.51 Å", "log10_prefactor": 13.9}, {"step": "AlH3(N(CH3)3)* → AlH3(N(CH3)3)(g)", "rev-vdW-DF2": [1.56, 1.56, 1.0, 3.7, 5.6], "r²SCAN+rVV10": [2.0, 2.0, -3.7, -0.2, 2.3], "optB88-vdW": [1.51, 1.51, 1.4, 4.1, 5.9], "RPBE": [0.54, 0.54, 11.7, 12.6, 13.1], "log10_prefactor": 17.4}], "acac*": [{"step": "acac* → CH3C(O)CHC(CH2)O* + H*", "rev-vdW-DF2": [0.44, 1.16, 1.4, 3.2, 4.5], "r²SCAN+rVV10": [0.18, 1.05, 2.5, 4.1, 5.3], "optB88-vdW": [0.57, 1.29, -0.1, 2.0, 3.5], "RPBE": [0.95, 1.57, -3.0, -0.4, 1.4], "bonds_at_the_saddle": "C–H 1.68 Å", "log10_prefactor": 13.4}, {"step": "acac* → CH3C(CH)O* + CH3CO*", "rev-vdW-DF2": [1.1, 1.28, -0.8, 1.4, 3.1], "r²SCAN+rVV10": [1.03, 1.26, -0.6, 1.6, 3.2], "optB88-vdW": [1.2, 1.38, -1.9, 0.6, 2.3], "RPBE": [1.09, 1.5, -3.2, -0.5, 1.4], "bonds_at_the_saddle": "C–C 2.19 Å", "log10_prefactor": 12.7}], "P(CH3)3*": [{"step": "P(CH3)3* → P(CH3)3(g)", "values": "as above"}, {"step": "P(CH3)3* → P(CH3)2* + CH3*", "rev-vdW-DF2": [0.85, 1.66, -4.4, -1.4, 0.7], "r²SCAN+rVV10": [0.63, 1.66, -4.4, -1.4, 0.8], "optB88-vdW": [0.95, 1.71, -4.9, -1.8, 0.4], "RPBE": [1.01, 1.84, -6.2, -2.9, -0.5], "bonds_at_the_saddle": "C–P 2.58 Å", "log10_prefactor": 13.3}], "N(CH3)3*": [{"step": "N(CH3)3* → N(CH3)3(g)", "rev-vdW-DF2": [0.82, 0.82, 8.6, 9.9, 10.8], "r²SCAN+rVV10": [1.06, 1.06, 6.1, 7.9, 9.1], "optB88-vdW": [0.92, 0.92, 7.6, 9.1, 10.1], "RPBE": [-0.18, 0.0, 13.0, 13.1, 13.1], "log10_prefactor": 17.2}, {"step": "N(CH3)3* → CH3N(CH2)CH3* + H*", "rev-vdW-DF2": [0.75, 1.13, 3.2, 5.0, 6.3], "r²SCAN+rVV10": [0.75, 1.23, 2.1, 4.1, 5.5], "optB88-vdW": [0.81, 1.19, 2.5, 4.4, 5.8], "RPBE": [0.7, 0.98, 4.7, 6.3, 7.4], "bonds_at_the_saddle": "C–H 2.06 Å", "log10_prefactor": 14.9}]}, "the_precursor_alone": {"about": "One dose and purge of the precursor on the clean face at 400 °C, in rev-vdW-DF2's simulation.", "gases_given_off_less_taken_up_per_nm2": {"Cu(P(CH3)3)(acac)(g)": -88, "P(CH3)3(g)": 88, "Cu(acac)2(g)": 38, "CH2CO(g)": 6.7, "Hacac(g)": 5.1, "H2O(g)": 2.6, "CH3CCH(g)": 2.4}, "left_on_each_nm2": {"CH3C(C)O*": 2.9, "CH2CC*": 1.2, "O*": 1.1, "CH3CC*": 0.084, "CH3C(CH)O*": 0.054}, "one_of_its_routes": "Cu(P(CH3)3)(acac)(g) → 1/2 Cu(s) + 1/2 Cu(acac)2(g) + P(CH3)3(g)", "steps": [{"step": "Cu(P(CH3)3)(acac)(g) → Cu(P(CH3)3)(acac)*", "values": "as above"}, {"step": "Cu(P(CH3)3)(acac)* → Cu(acac)* + P(CH3)3*", "values": "as above"}, {"step": "Cu(acac)* → Cu* + acac*", "times": "1/2", "values": "as above"}, {"step": "Cu(acac)* + acac* → Cu(acac)2*", "times": "1/2", "values": "as above"}, {"step": "Cu(acac)2* → Cu(acac)2(g)", "times": "1/2", "values": "as above"}, {"step": "P(CH3)3* → P(CH3)3(g)", "values": "as above"}, {"step": "Cu* → Cu(s)", "times": "1/2", "values": "as above"}]}, "by_thermodynamics": {"about": "Each reactant's most favourable overall reaction by itself or with the film, whatever its rate, among the calculated solids and this network's gases, by rev-vdW-DF2's free energy at 300 °C.", "Cu(P(CH3)3)(acac)": {"reaction": "2 Cu(s) + Cu(P(CH3)3)(acac)(g) → Cu3P(s) + 3 C(s) + CO2(g) + 4 CH4(g)", "electronic energy, and free energy at 200, 300 and 400 °C with each gas at 1 bar, in eV": {"rev-vdW-DF2": [-2.34, -4.97, -5.47, -5.94], "r²SCAN+rVV10": [-2.42, -5.05, -5.55, -6.03], "optB88-vdW": [-2.23, -4.86, -5.36, -5.83], "RPBE": [-2.19, -4.82, -5.31, -5.79]}, "agreement": "The functionals agree on the sign at 300 °C, where they differ by up to 0.24 eV, or 4% of its mean size."}, "AlH3(N(CH3)3)": {"reaction": "AlH3(N(CH3)3)(g) → AlN(s) + 3 CH4(g)", "electronic energy, and free energy at 200, 300 and 400 °C with each gas at 1 bar, in eV": {"rev-vdW-DF2": [-4.87, -5.97, -6.21, -6.44], "r²SCAN+rVV10": [-5.29, -6.39, -6.63, -6.86], "optB88-vdW": [-4.94, -6.04, -6.27, -6.5], "RPBE": [-4.98, -6.09, -6.32, -6.55]}, "agreement": "The functionals agree on the sign at 300 °C, where they differ by up to 0.42 eV, or 7% of its mean size."}}, "decomposition_in_the_gas": {"method": "Single points in Gaussian bases in our DFT code, on PBE0-D3(BJ) structures, for the single steps that a search with the learned potential OrbMol-v2 found likeliest. Saddles have transition-state theory's rates, and bonds that break without one a ceiling, from rejoining at every collision. The rates are for 10 Pa of the vapour in 100 Pa of N2, and are forward ones alone, so less is lost where the products rejoin. Surfaces, chains and routes of several steps aren't counted, and can be far faster. Against 5 measured rates of silanes' and aluminium alkyls' eliminations at high pressure, the rates were off by a mean factor of 18.1 in ωB97M-V, 19.8 in PBE0-D3(BJ) and 86.0 in r²SCAN-D4. As free-energy barriers, in ωB97M-V, 8 differences between them of over 0.2 eV (0.68 on average) were 29% off, and 100% had the right sign. So ωB97M-V missed our pass mark (tenfold, with differences under 50% off and 85% right in sign). No transition metal's rate was checked, nor the slowing at low pressure. These rates aren't in the simulation.", "Cu(P(CH3)3)(acac)": {"fastest_at_400_°C": "Cu(P(CH3)3)(acac) → Cu(acac) + P(CH3)3", "log10 of a ceiling on the calculated channels' forward rate per second at 200, 300 and 400 °C": {"ωB97M-V": [-0.7, 2.6, 4.8], "PBE0-D3(BJ)": [-2.0, 1.4, 3.9], "r²SCAN-D4": [-4.5, -0.6, 2.1], "ωB97M(2)": [-3.0, 0.6, 3.1], "CCSD(T)": [-1.6, 1.8, 4.1]}}, "AlH3(N(CH3)3)": {"fastest_at_400_°C": "AlH3(N(CH3)3) → AlH3 + N(CH3)3", "log10 of a ceiling on the calculated channels' forward rate per second at 200, 300 and 400 °C": {"ωB97M-V": [2.3, 4.2, 5.3], "PBE0-D3(BJ)": [2.3, 4.2, 5.3], "r²SCAN-D4": [2.0, 4.1, 5.2], "ωB97M(2)": [2.2, 4.2, 5.3], "CCSD(T)": [2.1, 4.1, 5.3]}}}}, "simulated_growth": {"about": "Simulated every 25 °C. Growth is the metal's atoms a nm² in the last cycle, and counts from 0.15. It's unlimited, as in chemical vapour deposition, if it's over 30 or if a dose of the precursor by itself still deposits over a quarter as much after 200 to 1,900 s of it, on the shared steps, which lack any traps or routes that this cycle's add. That deposit may then still be changing, by tenfold or more. What one reactant deposits otherwise is named at about that share, and etching is a net loss of the metal. Such rates assume an endless supply of gas. Self-limited growth needn't be saturated, since the cycle may clear the residues that stop a reactant by itself. A window is where growth is self-limited, the metal's share of the deposit is within 9 at.% of the film's, the precursor doesn't go on depositing with its residues, and no foreign solid is named. One is named only if it's favoured at the end of every dose (in unlimited growth, of the precursor's), among the elements and the incomplete set of compounds, nearly all binary, that were calculated. The face also has to hold over one atom a nm² of each of its foreign elements, even if only in whole ligands, so a solid may be favoured within a window too. Of several, the one that gains most for each of its atoms is named, though another may be more stable. All four functionals put every checked deposition from a halide, a carbonyl or RuO4 too far uphill, by about half of its enthalpy's mean size, so a lack of growth, or etching, may be false even where they agree.", "doubt": "The precursor's carbon has no sink in the model's main runs, so any that stays shuts the face, and limits the growth by assumption. A lack of deposition by the precursor alone, or a window's upper end, is therefore no sign that it's stable. In the other limit, if its carbon can also become graphite with no barrier, which may be too easy, the precursor alone first goes on depositing at 50 °C in rev-vdW-DF2. Only bare C atoms and chains become graphite, so any other fragments can jam the face, and delay that by over 100 K.", "rev-vdW-DF2": {"outcomes": {"50 to 75 °C": "unlimited growth, off the film's composition, with solid CuAl favoured; the co-reactant by itself, from the clean face, goes on depositing its own metal", "100 to 400 °C": "unlimited growth, off the film's composition, with solid Al2O3 favoured; the co-reactant by itself, from the clean face, goes on depositing its own metal", "425 to 650 °C": "the cycles deposit an excess of the co-reactant's metal, off the film's composition, with solid Cu9Al4 favoured; the co-reactant by itself, from the clean face, goes on depositing its own metal"}, "°C": [100, 150, 200, 250, 300, 350, 400], "Cu in a cycle": [28000, 69000, 73000, 6100, 510, 86, 30], "Al in a cycle": [410000, 4100000, 13000000, 12000000, 12000000, 11000000, 11000000], "Cu from the precursor alone, with no sink for its carbon": [19000, 2100, 0.0054, 0, 0.014, 0.017, 0], "Cu from the precursor alone, if its residues can form solids, and its carbon graphite, with no barrier": [19000, 2100, 0.0055, 0, 0.014, 0.017, 0], "atoms from AlH3(N(CH3)3) alone, in one dose after a long exposure of the clean face": [410000, 4100000, 13000000, 12000000, 12000000, 11000000, 11000000], "C left in broken ligands by its first dose": [0.78, 3.4, 10, 17, 17, 14, 13]}, "r²SCAN+rVV10": {"outcomes": {"50 to 325 °C": "unlimited growth, off the film's composition, with solid Al2O3 favoured; the co-reactant by itself, from the clean face, goes on depositing its own metal", "350 to 650 °C": "the cycles deposit an excess of the co-reactant's metal, off the film's composition, with solid Cu9Al4 favoured; the co-reactant by itself, from the clean face, goes on depositing its own metal"}, "°C": [100, 150, 200, 250, 300, 350, 400], "Cu in a cycle": [26000, 39000, 16000, 830, 73, 21, 16], "Al in a cycle": [110000, 1500000, 11000000, 12000000, 12000000, 11000000, 11000000], "Cu from the precursor alone, with no sink for its carbon": [2600, 13000, 0, 0, 0, 0.0063, 0.011], "Cu from the precursor alone, if its residues can form solids, and its carbon graphite, with no barrier": [2600, 13000, 0, 0, 0, 0.01, 0.021], "atoms from AlH3(N(CH3)3) alone, in one dose after a long exposure of the clean face": [110000, 1500000, 11000000, 12000000, 12000000, 11000000, 11000000], "C left in broken ligands by its first dose": [4.6, 7.6, 13, 12, 17, 17, 16]}, "optB88-vdW": {"outcomes": {"50 to 75 °C": "unlimited growth, off the film's composition, with solid CuAl favoured; the co-reactant by itself, from the clean face, goes on depositing its own metal", "100 to 450 °C": "unlimited growth, off the film's composition, with solid Al2O3 favoured; the co-reactant by itself, from the clean face, goes on depositing its own metal", "475 °C": "the cycles deposit an excess of the co-reactant's metal, off the film's composition, with solid CuAl favoured; the co-reactant by itself, from the clean face, goes on depositing its own metal", "500 to 625 °C": "the cycles deposit an excess of the co-reactant's metal, off the film's composition, with solid Cu9Al4 favoured; the co-reactant by itself, from the clean face, goes on depositing its own metal", "650 °C": "unlimited growth, off the film's composition, with solid Al2O3 favoured; the co-reactant by itself, from the clean face, goes on depositing its own metal"}, "°C": [100, 150, 200, 250, 300, 350, 400], "Cu in a cycle": [58000, 80000, 76000, 18000, 1900, 330, 83], "Al in a cycle": [83000, 660000, 3700000, 10000000, 12000000, 11000000, 11000000], "Cu from the precursor alone, with no sink for its carbon": [56000, 74000, 0.02, 0.01, 0.029, 0.029, 0], "the same if its residues can form solids": [56000, 74000, 0.025, 0.017, 0.029, 0.062, 0.11], "Cu from the precursor alone, if its residues can form solids, and its carbon graphite, with no barrier": [56000, 74000, 0.025, 0.017, 0.029, 0.062, 0.12], "atoms from AlH3(N(CH3)3) alone, in one dose after a long exposure of the clean face": [83000, 660000, 3700000, 10000000, 12000000, 11000000, 11000000], "C left in broken ligands by its first dose": [0.081, 0.45, 4.9, 16, 17, 15, 12]}, "RPBE": {"outcomes": {"50 to 650 °C": "the cycles deposit an excess of the co-reactant's metal, with solid Cu9Al4 favoured; the co-reactant by itself, from the clean face, goes on depositing its own metal"}, "°C": [100, 150, 200, 250, 300, 350, 400], "Cu in a cycle": [0, 0, 0, 0, 0, 0, 0], "Al in a cycle": [9200, 61000, 290000, 830000, 1500000, 1700000, 1400000], "Cu from the precursor alone, with no sink for its carbon": [0, 0, 0, 0, 0, 0, 0], "Cu from the precursor alone, if its residues can form solids, and its carbon graphite, with no barrier": [0, 0, 0, 0, 0, 0, 0], "atoms from AlH3(N(CH3)3) alone, in one dose after a long exposure of the clean face": [9200, 61000, 290000, 830000, 1500000, 1700000, 1400000], "C left in broken ligands by its first dose": [0, 0, 0, 0, 0, 0, 0]}, "rev-vdW-DF2, if every adsorbate crowds every other": {"50 to 400 °C": "no growth of Cu, with solid Cu9Al4 favoured", "425 to 650 °C": "no growth of Cu, with solid Cu9Al4 favoured; the co-reactant by itself, from the clean face, goes on depositing its own metal"}}, "one_simulated_cycle": {"about": "Cycle 3 of rev-vdW-DF2's simulation at 50 °C, on each nm². Only the largest amounts are given.", "doses": [{"dose": "Cu(P(CH3)3)(acac)", "gases_given_off_less_taken_up": {"Cu(P(CH3)3)(acac)(g)": -3600, "P(CH3)3(g)": 3600, "Cu(acac)2(g)": 1800, "AlH2(acac)(g)": 1.8, "H2(g)": 0.024}, "left_after_its_purge": {"Al*": 13, "Al(acac)*": 2.4, "acac*": 2.4, "P(CH3)3*": 0.17}}, {"dose": "AlH3(N(CH3)3)", "gases_given_off_less_taken_up": {"H2(g)": 25000, "N(CH3)3(g)": 16000, "AlH3(N(CH3)3)(g)": -16000, "AlH2(acac)(g)": 2.5, "Hacac(g)": 2.3}, "left_after_its_purge": {"Al*": 13, "AlH*": 2.4, "H*": 1.3, "P(CH3)3*": 0.17}}]}, "simulated_window_up_to_400_°C": {"rev-vdW-DF2": "none", "r²SCAN+rVV10": "none", "optB88-vdW": "none", "RPBE": "none", "agreement": "No functional has one.", "rev-vdW-DF2, if every adsorbate crowds every other": "none"}}